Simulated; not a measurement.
{"formula": "Ba3NbO6", "space_group": "P1", "property": "band gap and magnetic moments under pressure", "method": {"name": "r²SCAN, from cells of slightly less and more volume with the shape and atoms relaxed, at 0 K", "program": "dft", "known_error": "In our tests of r²SCAN on nine mostly stiff crystals without moments, the gap's dE/d ln V was on average 1.0 eV from the measured one and its dE/dP 7 meV per GPa, though a soft crystal's error per GPa can be many times that, and those tests say nothing of a magnet's slopes."}, "notes": ["The remaining notes are on the crystal's structure and ground state.", "Where the moments lie on non-metals, the gap in r²SCAN can be far narrower than a hybrid functional's.", "r²SCAN can choose the wrong magnetic order, or give one to a crystal that really has none."], "caution": "Some of these results are doubtful; see the notes after them.", "values": {"gap_slope_with_pressure_meV_per_GPa": -5.5, "gap_slope_with_log_volume_eV": 0.45, "least_direct_gap_slope_with_log_volume_eV": -1.49, "log_moment_slope_with_log_volume": 0.08, "hydrostatic_bulk_modulus_GPa": 81.8}, "structure": {"cell": {"a": 6.105, "b": 6.125, "c": 6.422, "alpha": 61.35, "beta": 61.5, "gamma": 61.22}, "sites": [["Ba", "1a", 0, 0, 0], ["Ba", "1a", 0.2155, 0.2688, 0.2811], ["Ba", "1a", 0.4578, 0.5027, 0.5597], ["Nb", "1a", 0.7297, 0.7628, 0.754], ["O", "1a", 0.4335, 0.9141, 0.6162], ["O", "1a", 0.4518, 0.6162, 0.1041], ["O", "1a", 0.5121, 0.0171, 0.9593], ["O", "1a", 0.8624, 0.4571, 0.6536], ["O", "1a", 0.9048, -0.0029, 0.4729], ["O", "1a", 0.9976, 0.594, 0.9234]], "relaxed_in": "r²SCAN", "starting_structure": "a calculated one from the Alexandria database"}, "ground_state": {"method": "r²SCAN", "program": "dft", "energy_above_hull_meV_per_atom": 93, "band_gap_eV": 1.14, "magnetic_order": "ferromagnetic", "kind_of_order_is_decided_in_this_method": false}, "notes_on_the_results": {"notes": ["With 2% less and more volume (steps of 0.02 in ln V), and the shape and atoms relaxed, in the same magnetic order, the pressure changes by +1.72 and −1.55 GPa, which is a bulk modulus of 81.8 GPa. Each 1% of volume changes a by 0.28%, b by 0.42% and c by 0.22%, and the angles too.", "The r²SCAN gap changes by −7 meV when squeezed and by +11 meV when stretched, so dE/d ln V is 0.45 eV and dE/dP is −5.5 meV per GPa.", "The least direct gap changes by +32 meV when squeezed and by −27 meV when stretched, so its dE/d ln V is −1.49 eV and its dE/dP is 18.2 meV per GPa.", "The integral of the spin density's size, which is 0.12 μB per atom, changes by −0.18% when squeezed and by +0.16% when stretched, so d ln m/d ln V is 0.08. The net moment doesn't change.", "A slope of under 1 eV in the volume is within the method's error, so even its sign is unsure.", "The remaining notes are on the crystal's structure and ground state.", "The magnetic order is undecided, since the lowest states are too close to rank with confidence.", "The gap depends on the order: in r²SCAN and on the same k-points, another state, with opposed spins and no net moment, has a gap that is 0.05 eV wider."]}, "run_times": {"this_property": ["r²SCAN relaxation in a fixed cell, 9 runs (10 atoms, 6×6×6 k-mesh, spin-polarised): from 45 s (4 steps) to 93 s (8 steps) on 16 vCPUs (AMD EPYC), summing to 11 min.", "r²SCAN single point with band energies, 3 runs (10 atoms, 6×6×6 k-mesh, bands at 121 k-points, spin-polarised): 28 to 31 s each on 16 vCPUs (AMD EPYC), summing to 90 s.", "Together these used 3.4 vCPU-hours."]}}